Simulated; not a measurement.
{"formula": "Ni3(AsO4)2", "space_group": "Cmce", "property": "lattice thermal conductivity", "of": {"temperature_K": 300}, "method": {"name": "the phonons' Boltzmann equation with three-phonon, four-phonon and isotope scattering but none by spins, and wave-like tunnelling between branches, on forces from r²SCAN+U", "program": "The DFT code, phono3py 4.13 and FourPhonon 1.3, with our own scripts for the force constants", "known_error": "In our test of r²SCAN near 300 K on 44 crystals that are bonded in three dimensions, it lay typically 13% above single crystals' measured values and 50% above polycrystals', and one in ten was off by a factor of 2. None of those was a metal or a magnet, or held hydrogen."}, "notes": ["The crystal is taken as perfectly ordered, and any mixing of its elements on one kind of site, as in a solid solution, would usually lower the conductivity, and greatly if their masses differ widely.", "The conductivity is a mean over directions, for the perfect lattice as it is at 0 K, whether or not that survives to this temperature.", "The force constants were fitted to the forces in 54 randomly displaced supercells, with Born charges found by perturbation theory with PBEsol+U, on the crystal as relaxed in that, with a U of 6.2 eV on Ni.", "The strongest bonds set the cubic forces' share, which says little of a loosely held atom.", "The carriers' medians are weighted by the heat that each mode carries, and that of the free path needn't be the product of the other two. These medians follow whichever modes still carry the heat, so more scattering can raise them.", "Branches are counted from the lowest at each wavevector.", "The phonons' mesh has 210 wavevectors, and a listed mode's share of the heat is that of all its equivalent wavevectors together. The modes nearest Γ also stand for the longer waves that the mesh misses, so their shares, and those of the lowest frequencies, depend on the mesh.", "Tunnelling between branches is in the conductivity, and is left out of the shares of the heat and of the medians.", "The grains' walls are taken to scatter every phonon. The values by axis within one grain have the bulk crystal's tunnelling.", "An element's sites are numbered in the order in which the structure lists them.", "The heat capacity and the diffusivity too are the vibrations' alone.", "Wavevectors q are in the reciprocal axes of the conventional cell.", "The remaining notes are on the crystal's structure and ground state.", "In our tests on oxides of divalent Mn or Ni, the gap in r²SCAN with a U was mostly too narrow, by up to 1.8 eV.", "r²SCAN+U can choose the wrong magnetic order, or give one to a crystal that really has none."], "caution": "The crystal's structure or ground state is in some doubt; see the notes after the results.", "values": {"conductivity_W_per_m_K": 15, "conductivity_by_axis_W_per_m_K": {"a": 15, "b": 13, "c": 17}, "isotopically_pure_conductivity_W_per_m_K": 15, "conductivity_in_100_nm_grains_W_per_m_K": 7.9, "conductivity_by_axis_within_one_100_nm_grain_W_per_m_K": {"a": 8.4, "b": 6.6, "c": 8.6}, "frequency_below_which_heat_is_carried_in_100_nm_grains_cm-1": {"50%": 98, "90%": 209}, "percent_of_heat_by_the_lowest_three_branches_in_100_nm_grains": 60, "lattice_thermal_diffusivity_mm2_per_s": 5.2, "isochoric_heat_capacity_MJ_per_m3_K": 2.88, "heat_carriers": {"median_free_path_nm": 81, "median_speed_km_per_s": 3.5, "median_lifetime_ps": 21, "percent_of_heat_capacity_that_carries_half_the_heat": 0.78}, "frequency_below_which_heat_is_carried_cm-1": {"50%": 77, "90%": 158}, "percent_of_heat_by_frequency_cm-1": {"0 to 50": 25, "50 to 75": 22, "75 to 100": 24, "100 to 125": 12, "125 to 150": 6, "150 to 175": 3, "175 to 200": 2, "200 to 225": 2, "over 225": 4}, "percent_of_heat_by_branch": {"1": 27, "2": 26, "3": 23, "4": 6, "5": 5, "6": 1, "7 to 78": 12}, "modes_that_carry_the_most_heat": [{"branch": 1, "at": "q = (0, 0, 1/5)", "equivalent_wavevectors": 2, "frequency_cm-1": 29, "speed_km_per_s": 3.6, "lifetime_ps": 190, "percent_of_heat": 4.2}, {"branch": 1, "at": "q = (0, 1/3, 0)", "equivalent_wavevectors": 2, "frequency_cm-1": 35, "speed_km_per_s": 3.5, "lifetime_ps": 140, "percent_of_heat": 3.6}, {"branch": 3, "at": "q = (1/7, 0, 1/5)", "equivalent_wavevectors": 4, "frequency_cm-1": 77, "speed_km_per_s": 6.5, "lifetime_ps": 27, "percent_of_heat": 3.4}, {"branch": 3, "at": "q = (0, 1/3, 1/5)", "equivalent_wavevectors": 4, "frequency_cm-1": 85, "speed_km_per_s": 6.2, "lifetime_ps": 26, "percent_of_heat": 3.3}, {"branch": 3, "at": "q = (1/7, 1/3, 1/5)", "equivalent_wavevectors": 8, "frequency_cm-1": 98, "speed_km_per_s": 5.9, "lifetime_ps": 14, "percent_of_heat": 2.8}, {"branch": 3, "at": "q = (1/7, 0, 0)", "equivalent_wavevectors": 2, "frequency_cm-1": 53, "speed_km_per_s": 6.4, "lifetime_ps": 42, "percent_of_heat": 2.8}, {"branch": 3, "at": "q = (0, 0, 1/5)", "equivalent_wavevectors": 2, "frequency_cm-1": 54, "speed_km_per_s": 6.6, "lifetime_ps": 37, "percent_of_heat": 2.7}, {"branch": 2, "at": "q = (0, 0, 1/5)", "equivalent_wavevectors": 2, "frequency_cm-1": 32, "speed_km_per_s": 3.9, "lifetime_ps": 110, "percent_of_heat": 2.7}], "heat_capacity_weighted_anharmonic_linewidth_percent_of_frequency": 1.3, "cubic_forces_at_classical_thermal_displacements_percent_of_harmonic": 16, "four_phonon_percent_of_heat_carrying_phonons_scattering": 3, "tunnelling_percent_of_conductivity": 3}, "structure": {"cell": {"a": 5.929, "b": 11.277, "c": 8.177}, "sites": [["Ni", "4a", 0, 0, 0], ["Ni", "8e", 0.25, 0.1332, 0.25], ["As", "8f", 0, 0.1241, 0.6156], ["O", "8f", 0, 0.0021, 0.7487], ["O", "8f", 0, 0.2468, 0.7338], ["O", "16g", 0.2362, 0.1207, 0.5001]], "relaxed_in": "r²SCAN+U (U = 2.4 eV on Ni)", "starting_structure": "a measured one from the Crystallography Open Database"}, "ground_state": {"method": "r²SCAN+U", "program": "dft", "energy_above_hull_meV_per_atom": 0, "magnetic_order": "ferrimagnetic", "kind_of_order_is_decided_in_this_method": false}, "notes_on_the_results": {"notes": ["The forces are those of the ferrimagnetic state that was calculated, at 0 K. Its spins then have less symmetry than the crystal, so the fit averages the force constants over their domains, and misses the harmonic forces by 0.6%. Heat that the spins carry is left out, and so is their scattering of phonons. That scattering would lower the lattice's part, above all where the spins are disordered. In our test at 300 K, MnF₂, MnO and MnTe, and NiO and Fe₂O₃ with a U, came out at 0.7 to 1.4 times their measured conductivities, but Cr₂O₃ at 3.4 times.", "The conductivity would be 3% higher without four-phonon scattering, and unchanged in the relaxation-time approximation.", "Our own correction for the longest sound waves, which phono3py's mesh samples poorly, gives 18% of the conductivity.", "Tunnelling isn't calculated again for the mean values without four-phonon scattering, with one isotope of each element and in grains, but is held at 0.44 W/(m K).", "By the fitted force constants, the lowest optical mode at Γ is 124 cm⁻¹, moving the atoms mostly along b, with 49% of its kinetic energy on Ni (49% on Ni2), 33% on As and 17% on O; and the lowest mode of the waves that double the cell, at q = (0, 0, 1/2), is 72 cm⁻¹, moving the atoms mostly along b, with 42% of its kinetic energy on Ni (28% on Ni2 and 13% on Ni1), 32% on As and 27% on O (13% on O3).", "A separate calculation of its harmonic spectrum, by frozen waves, found no imaginary mode at its own wavevectors.", "The remaining notes are on the crystal's structure and ground state.", "The magnetic order is undecided, since the lowest states are too close to rank with confidence."]}, "run_times": {"this_property": ["Drawing of randomly displaced supercells: 2 s on 4 vCPUs (Intel Xeon).", "r²SCAN+U single point, 30 runs (spin-polarised): from 54 s (130 atoms, 2 k-points) to 7.5 min (130 atoms, 4 k-points) on 4 vCPUs, summing to 67 min.", "r²SCAN+U single point, 4 runs (spin-polarised): from 3 s (104 atoms, 4 k-points) to 5 s (130 atoms, 2×2×2 k-mesh) on one H100 GPU, summing to 17 s.", "r²SCAN+U single point, 24 runs (spin-polarised): from 18 s (78 atoms, 4 k-points) to 96 s (130 atoms, 2×2×2 k-mesh) on 16 vCPUs, summing to 18 min.", "PBEsol+U single point (26 atoms, 45 k-points, spin-polarised): 32 s on 4 vCPUs (AMD EPYC).", "PBEsol+U single point (26 atoms, 160 k-points, spin-polarised): 31 s on 16 vCPUs (AMD EPYC).", "PBEsol+U relaxation (26 atoms, 45 k-points, spin-polarised, 5 steps): 19 s on 16 vCPUs (AMD EPYC).", "PBEsol+U single point with band energies, 2 runs (26 atoms, 160 k-points, spin-polarised): 37 s (bands at 20 k-points) and 56 s (bands at 82 k-points) on 16 vCPUs (AMD EPYC).", "PBEsol+U DFPT permittivity and Born charges with their ground state (26 atoms, 72 k-points, 288-point k-mesh for the field's response in a reduced basis, spin-polarised): 7.6 min on 16 vCPUs (AMD EPYC).", "phono3py and FourPhonon, phonon Boltzmann transport with three-phonon scattering and randomly sampled four-phonon processes, after a fit of force constants to given forces (26 atoms, 210 three-phonon q-points): 3.7 min on 16 vCPUs (Intel Xeon).", "Together these used 13 vCPU-hours and 17 s of an H100."]}}